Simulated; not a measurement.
{"formula": "BiGeSbO6", "space_group": "P-31c", "property": "Mössbauer parameters", "of": {"nucleus": "121Sb"}, "method": {"name": "r²SCAN", "program": "dft", "known_error": "In our tests its isomer shifts missed 16 measured ones by 0.5 mm/s on average, and its quadrupole couplings missed 83 measured ones of various elements, three of them Sb's, by 10% in the median."}, "notes": ["The parameters are for atoms at rest. Velocities are for the γ ray of 37.13 keV. The coupling is eQVzz, for the ground level's tabulated quadrupole moment Q of −543 mb (Stone, IAEA, INDC(NDS)-0833, 2021).", "The isomer shift is against InSb, from the density at the nucleus by a straight line that is fitted to the measured shifts of 16 sites. In our tests that line put InSb itself at +0.47 mm/s, and not at zero. How well it ranks similar crystals hasn't been tested.", "Spin–orbit coupling is left out, which can move the gradients at and beside Bi and Sb. In our tests it moved some heavy elements' by next to nothing, and Bi's in Bi₂Se₃ by over half.", "The remaining notes are on the crystal's structure and ground state.", "With spin–orbit coupling a gap in r²SCAN is usually too narrow, so it needn't be nearer the real one than the gap without."], "values": {"sites": {"Sb": {"isomer_shift_mm_per_s": 7.94, "quadrupole_coupling_mm_per_s": -2.16, "Vzz_1e21_V_per_m2": 4.93, "asymmetry": 0, "Vzz_axis": "along c"}}}, "structure": {"cell": {"a": 5.139, "c": 10.026}, "sites": [["Bi", "2b", 0, 0, 0], ["Ge", "2c", "1/3", "2/3", 0.25], ["Sb", "2d", "2/3", "1/3", 0.25], ["O", "12i", 0.0121, 0.378, 0.1433]], "relaxed_in": "r²SCAN", "starting_structure": "a calculated one from the Alexandria database"}, "ground_state": {"method": "r²SCAN", "program": "dft", "energy_above_hull_meV_per_atom": 3, "magnetic_order": "none"}, "notes_on_the_results": {"notes": ["By Löwdin's projections, Sb's valence shell holds 0.99 s and 1.76 p electrons, of which the p orbital along the axis of Vzz holds 0.59 electrons, and the two across it 0.59 each on average. These counts move charge from anions to cations, so they compare only between sites with like neighbours, and to about 0.03 electron. In our tests an imbalance of under 0.2 electron followed the gradient poorly. In a few test crystals an s electron was worth about −19 mm/s of shift, and a p electron +1.", "The remaining notes are on the crystal's structure and ground state.", "Without spin–orbit coupling, a wide gap in r²SCAN of an oxide of Bi is typically within about 10% of the measured edge of absorption."]}, "run_times": {"this_property": ["r²SCAN single point with electric field gradients (18 atoms, 256 k-points): 16 s on 4 vCPUs (AMD EPYC).", "r²SCAN single point (18 atoms, 256 k-points): 24 s on 4 vCPUs (AMD EPYC).", "Together these used 2.7 vCPU-minutes."]}}